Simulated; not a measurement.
{"formula": "KYCu2O4", "space_group": "P4/mmm", "property": "relaxed structure and formation energy", "method": {"name": "r²SCAN", "program": "dft", "known_error": "On oxides and halides in our tests, it missed measured formation enthalpies by 0.07 eV per atom and volumes by 1% on average. Its competing phases and elements may have used any of our builds. Put on one zero, their energies agreed within 0.13 meV per atom in nine of ten, but about one magnetic run in fifty ended in another state."}, "notes": ["A learned potential took the relaxation's first steps, and DFT finished it. No distortion of lower symmetry was looked for, except any that an order of spins or orbitals brings, so the crystal may be unstable against one.", "The hull is built from a list of measured and predicted phases of these elements, in the same method. Most of those were relaxed by a learned potential and then loosely by DFT, which in a few left the potential's cell as it was.", "In our tests the cohesive energies of 22 transition metals missed by 0.4 eV per atom on average, and a compound carries its elements' errors in proportion.", "The formation energy is relative to bcc K, hcp Y (ferromagnetic in r²SCAN, unlike the real metal; the moments lower that metal by about 40 meV per Y atom), fcc Cu and O₂ molecules.", "Our list of phases has no other structure of this formula, so none was compared.", "The relaxed crystal is itself among the listed phases, one from the Materials Project.", "r²SCAN binds monovalent Cu in oxides too weakly against divalent Cu and the metal, by about 0.1 eV for each Cu atom in our test against measurement. So it makes Cu₂O unstable against CuO and Cu, though the real one is stable.", "Its gap is called direct or indirect in the zone of the magnetic cell, which is twice as large as the crystal's primitive cell and folds its bands.", "r²SCAN can choose the wrong magnetic order, or give one to a crystal that really has none."], "caution": "Some of these results are doubtful; see the notes after them.", "values": {"formation_energy_eV_per_atom": -1.893, "energy_above_hull_meV_per_atom": 6, "cohesive_energy_eV_per_atom": 4.91, "band_gap_eV": 0.25, "gap_is_direct": false, "least_direct_gap_eV": 0.98, "density_g_per_cm3": 5.09, "volume_Å3_per_atom": 13.01, "magnetic_order": "antiferromagnetic", "kind_of_order_is_decided_in_this_method": true, "net_moment_μB_per_formula_unit": 0.0, "dimensions_of_bonding": 3, "is_polar": false, "nearest_neighbours_Å": {"Cu–O": 1.93, "Y–O": 2.39, "K–O": 2.84}, "neighbours": {"K": "8 O at 2.84 Å", "Y": "8 O at 2.39 Å [YO₈ cube]", "Cu": "4 O at 1.93 Å [CuO₄ square]", "O": "2 Cu at 1.93 Å (172° apart), 2 Y at 2.39 Å and 2 K at 2.84 Å"}, "shortest_distances_of_other_pairs_Å": {"Cu–Cu": 3.1, "Y–Cu": 3.13, "K–Cu": 3.36, "K–Y": 3.52, "K–K": 3.85, "Y–Y": 3.85}, "lowest_mixture_of_other_formulas": [{"formula": "Y2O3", "space_group": "Ia-3", "share_of_atoms": 0.312, "formation_energy_eV_per_atom": -3.871, "structure_is_from": "the Materials Project"}, {"formula": "KCu2O2", "space_group": "Pnma", "share_of_atoms": 0.312, "formation_energy_eV_per_atom": -0.967, "structure_is_by_analogy": true}, {"formula": "KCuO2", "space_group": "Cmcm", "share_of_atoms": 0.25, "formation_energy_eV_per_atom": -1.161, "structure_is_from": "the Materials Project"}, {"formula": "CuO", "space_group": "C2/c", "share_of_atoms": 0.125, "formation_energy_eV_per_atom": -0.771, "structure_is_from": "the Materials Project"}], "energy_above_that_mixture_meV_per_atom": 6}, "structure": {"cell": {"a": 3.846, "c": 7.036}, "sites": [["K", "1a", 0, 0, 0], ["Y", "1b", 0, 0, 0.5], ["Cu", "2h", 0.5, 0.5, 0.2795], ["O", "4i", 0, 0.5, 0.2978]], "relaxed_in": "r²SCAN", "before_relaxation": {"source": "a calculated one from the Materials Project", "space_group": "P4/mmm", "cell": {"a": 3.881, "c": 7.181}, "sites": [["K", "1a", 0, 0, 0], ["Y", "1b", 0, 0, 0.5], ["Cu", "2h", 0.5, 0.5, 0.277], ["O", "4i", 0, 0.5, 0.2999]]}}, "notes_on_the_results": {"notes": ["Through its 8 O, Y shares edges with 4 Y and 8 Cu. Through its 4 O, Cu shares edges with 4 Y, and corners with 4 Cu (Cu–O–Cu 172°). That count leaves out K.", "Without a U, the gap in r²SCAN of a compound with moments on an open d shell can be several times too narrow."]}, "run_times": {"relaxation_and_ground_state": ["r²SCAN single point, 21 runs: from 5 s (8 atoms, 100 k-points, spin-polarised) to 1.9 min (16 atoms, 96 k-points, spin-polarised, light settings) on 4 vCPUs, summing to 6.9 min.", "r²SCAN relaxation, 6 runs (spin-polarised): from 15 s (8 atoms, 384 k-points, 4 steps) to 71 s (16 atoms, 192 k-points, 5 steps) on 4 vCPUs, summing to 3.5 min.", "r²SCAN single point with band energies, 2 runs (16 atoms, 192 k-points, spin-polarised): 33 s (bands at 16 k-points) and 57 s (bands at 78 k-points) on 4 vCPUs (Intel Xeon).", "Together these used 48 vCPU-minutes."]}}